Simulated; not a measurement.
{"formula": "Cs2Ag2Br5", "space_group": "P4/mmm", "property": "plasma frequency and Fermi velocity", "method": {"name": "r²SCAN+rVV10", "program": "The DFT code and BoltzTraP2 26.3.1", "known_error": "In our tests on 28 metals, its plasma frequencies missed the measured ones by 13% in the median and were mostly too high, most of all in the magnets Fe and FeSn, at 1.7 and 2.6 times the measured."}, "notes": ["BoltzTraP2 interpolated the bands from 455 irreducible k-points. The sums over the Fermi surface are at 300 K, without spin–orbit coupling. The plasma frequency is Drude's, unscreened. All electrons are taken to have one mean free path λ, which isn't calculated. Correlations that make electrons heavier are left out."], "caution": "Some of these results are doubtful; see the notes after them.", "structure": {"cell": {"a": 5.311, "c": 10.914}, "sites": [["Cs", "1a", 0, 0, 0], ["Cs", "1b", 0, 0, 0.5], ["Ag", "2h", 0.5, 0.5, 0.2533], ["Br", "1c", 0.5, 0.5, 0], ["Br", "4i", 0, 0.5, 0.277]], "relaxed_in": "r²SCAN+rVV10", "starting_structure": "a calculated one from the Alexandria database"}, "values": {"plasma_frequency_eV": 2.19, "rms_fermi_velocity_1e5_m_per_s": 5.63, "resistivity_times_mean_free_path_1e-16_ohm_m2": 62.6, "lowest_plasma_frequency_eV": 0.17, "highest_plasma_frequency_eV": 2.68, "resistivity_times_mean_free_path_along_best_axis_1e-16_ohm_m2": 42.1, "resistivity_times_mean_free_path_along_worst_axis_1e-16_ohm_m2": null}, "ground_state": {"method": "r²SCAN+rVV10", "program": "dft", "energy_above_hull_meV_per_atom": 29, "magnetic_order": "none"}, "notes_on_the_results": {"notes": ["The plasma frequency is 2.68 eV in the ab plane and 0.17 along c, with a root mean square of 2.19. On their own k-mesh, these sums have 0.20 states per eV and atom at the Fermi level.", "The resistivity times λ is 42.1 × 10⁻¹⁶ Ω m² in the ab plane and 2600 along c, with a harmonic mean of 62.6. A product of over 999 isn't given as a value, since it is only rough, and the k-mesh's noise can make it far too low.", "A plasma frequency under 0.2 eV may be mostly the k-mesh's noise.", "The remaining notes are on the crystal's structure and ground state.", "By the formula's charges, there are holes on its Ag or its anions, which r²SCAN+rVV10 may spread too far. So the real crystal may have moments or a gap, as most other salts with such holes do in our calculations."]}, "run_times": {"this_property": ["r²SCAN+rVV10 single point with band energies (9 atoms, 144 k-points, bands at 32 k-points): 15 s on 4 vCPUs (Intel Xeon).", "r²SCAN+rVV10 single point with band energies, 6 runs (9 atoms, 144 k-points): from 10 s (bands at 175 k-points) to 20 s (bands at 455 k-points) on 16 vCPUs, summing to 96 s.", "BoltzTraP2, band interpolation and Boltzmann transport, 4 runs (9 atoms, 3 bands): from 3 s (75 irreducible k-points) to 4 s (32 irreducible k-points) on 4 vCPUs (AMD EPYC), summing to 13 s.", "Together these used 27 vCPU-minutes."]}}